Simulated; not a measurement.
{"formula": "LiSnCl3", "space_group": "R3c", "property": "orbital make-up of the electronic states", "method": {"name": "r²SCAN+rVV10, with Löwdin's projections of the states", "program": "our DFT code", "known_error": "In our tests on 61 crystals, our DFT code and VASP agreed within 0.05 eV on a centre and 1 point on a share nine times in ten, but another choice of orbitals often changes a share by 10 to 60% of itself, and typically moves a centre by 0.1 eV, or by 0.3 for an early metal's d and 0.7 for a metal's p."}, "notes": ["Our DFT code projects the states on free atoms' orbitals, made orthogonal by Löwdin's method, and our own script averages over energy, so counts and shares are approximate.", "A shell's centre is the mean energy of the middle 80% of its filled states, over all its element's atoms, and its marks are the means around their 10% and 90% points. Its count includes its share of the bonds, so a formally empty shell has one too.", "Energies are from the valence-band top, and states are counted down to −17 eV. A shell may have gaps between its marks, so its centre is a mean and needn't be a level. Weight in a distant band can pull a mark far out, and the centre too.", "The shares of the highest filled and the lowest empty state are means over any states that are degenerate with them. Those within 0.3 eV can differ, since a flatter band nearby can outweigh that state.", "The rest of the states lies in shells that aren't named, such as most elements' outer s, or in no orbital, as between the atoms. Most metals' empty p shells aren't projected on, so their neighbours' counts and shares take in part of that weight.", "These states are calculated without spin–orbit coupling, which would split Sn 5p.", "The remaining notes are on the crystal's structure and ground state.", "The gap of a halide in r²SCAN+rVV10 is typically 25 to 35% too narrow, by our tests."], "structure": {"cell": {"a": 6.91, "c": 17.615}, "sites": [["Li", "6a", 0, 0, 0], ["Sn", "6a", 0, 0, 0.1951], ["Cl", "18b", 0.0125, 0.4348, 0.2636]], "relaxed_in": "r²SCAN+rVV10", "starting_structure": "a calculated one from the Materials Project"}, "values": {"filled_shells": {"Sn 5s": {"electrons_per_atom": 1.9, "centre_eV": -4.0, "lower_mark_eV": -7.0, "upper_mark_eV": -0.1}, "Sn 5p": {"electrons_per_atom": 1.4, "centre_eV": null, "lower_mark_eV": null, "upper_mark_eV": -0.6}, "Cl 3p": {"electrons_per_atom": 5.5, "centre_eV": -2.03, "lower_mark_eV": -3.7, "upper_mark_eV": -0.8}}, "shares_within_0.3_eV_of_the_valence_band_top_percent": {"Cl 3p": 63, "Sn 5s": 28, "Sn 5p": 8, "the rest": 1}, "shares_within_0.3_eV_of_the_conduction_band_bottom_percent": {"Sn 5p": 76, "Cl 3p": 11, "the rest": 12}, "shares_of_the_highest_filled_state_percent": {"Cl 3p": 63, "Sn 5s": 29, "Sn 5p": 6, "the rest": 1}, "shares_of_the_lowest_empty_state_percent": {"Sn 5p": 76, "Cl 3p": 10, "the rest": 13}}, "ground_state": {"method": "r²SCAN+rVV10", "program": "our DFT code", "energy_above_hull_meV_per_atom": 19, "magnetic_order": "none"}, "notes_on_the_results": {"notes": ["Part of Sn 5p lies far down, among the s bands, which pull its lower mark down to −14.3 eV, and can pull its centre too, which comes out at −3.95 eV, so neither is given as a value."]}, "run_times": {"this_property": ["Our DFT code, r²SCAN+rVV10 single point with density of states (10 atoms, 5×5×5 k-mesh, 10×10×10 k-mesh for the density of states): 21 s on 16 vCPUs (AMD EPYC)."]}}